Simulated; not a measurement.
{"material": "amorphous SiO₂/largely crystalline HfO₂ with an oxide layer of 75% Pr and 25% P", "family": "dipole layers between amorphous silica and largely crystalline hafnia", "design": {"dopant": "Pr", "codopant": "P", "share": 25}, "added_cations_1e14_per_cm2": {"P": 1.81, "Pr": 5.44}, "method": "Learned potentials made this structure. NEP89 quenched the two films, and PET-MAD relaxed them, and then, with every mass set to 25 u, melted the middle of the stack at 5000 K, held it at 3200 K for 4.5 ps, cooled it to 1400 K in 9 ps and then to 100 K, and relaxed it. r²SCAN in our DFT code at 500 eV (PAW, Γ point, dipole correction) then relaxed it for up to 12 steps, towards 0.12 eV/Å. Atoms tagged 0 stayed where the potentials put them, and those tagged 2 moved as one body. The undoped stacks' and crystalline oxides' values were calculated beforehand in our DFT code, with the same PAW files. A threshold shift is the vacuum step of a blank, which is the same stack with a layer of HfO₂, less this stack's. The learned potential is poor for open 4f shells, so it melted La in place of Pr, and only the DFT relaxation tells the two apart. There Pr is trivalent, with its 4f electrons held in the core, so their levels are left out of the gap. In trials with P alone, no chain of bonds joined the silica to the hafnia in 3 of 16 cells. The shift of such a cell is that of two separate faces with the oxide between them, and not of a bonded gate stack.", "check_against_measurements": "This method missed its check: for six elements, differences between mean shifts were 0.32 V off, where 0.25 was allowed and predicting no change gives 0.44. That supports a large change's direction, and not its size. The other quantities are unchecked. No measured shift was compared for P. No measured shift was compared for Pr.", "limits": "There is no silicon channel, gate metal or fixed charge, and the layer was put at the interface by hand. The potentials have no explicit long-range electrostatics. PET-MAD's energies favour large dipoles more than r²SCAN's do, so it probably exaggerates differences between layers. The slab's free faces can set its gap. The melt's height is fixed by an assumed volume for each oxide, which the added thickness mostly repeats.", "note": "This is one small glass. Its step scatters from glass to glass by 0.6 to 1.2 V, depending on the layer, so only the mean of many is a prediction. A state's shares are as our DFT code divides it among the atoms, and another division would give other shares.", "caution": "Some of these results are doubtful; see the notes after them.", "zero_of_the_shifts": "The blank only adds HfO₂ to HfO₂, which should shift nothing, yet its vacuum step lies 0.26 ± 0.05 V from that of the stack with no layer, for an unknown cause. So the zero of these shifts is unsure by about that much, and those from the blank were mostly more negative than the measured ones.", "threshold_shift_of_all_cells_V": {"mean": -0.484, "standard_error": 0.085, "cells": 127, "mean_from_the_stack_with_no_layer": -0.223}, "r2SCAN": {"vacuum_step_hafnia_less_silica_eV": -1.116, "slab_gap_eV": 4.282, "highest_filled_state_shares": {"Si": 0.02, "O": 0.95, "Hf": 0.0, "P": 0.0, "Pr": 0.02}, "lowest_empty_state_shares": {"Si": 0.0, "O": 0.4, "Hf": 0.59, "P": 0.0, "Pr": 0.01}, "threshold_shift_V": -0.357, "largest_force_left_eV_per_angstrom": 0.129, "dopants": {"P": {"effective_coordination_number": 3.91, "oxygen_bond_angstrom": 1.536, "share_of_its_oxygens_on_Si": 0.12, "share_of_its_oxygens_on_Hf": 0.5}, "Pr": {"effective_coordination_number": 5.05, "oxygen_bond_angstrom": 2.387, "share_of_its_oxygens_on_Si": 0.4, "share_of_its_oxygens_on_Hf": 0.6}}, "Si_O_Si_bridges": 42, "oxygens_on_one_Si": 12, "O_O_bonds": 0}, "structure_from_the_learned_potentials": {"cell_angstrom": [10.5, 10.5, 30.0], "elements": "Si Si O O O O O Si O O Si O O O Si O O O Si O O Si Si O O O O Si O O O O Si O Si O Si O Si O O O O O Si O Si Si Si O O Si Si O O O O O O Si O O O O O Si O Si Si O Si O O O O Hf O Hf Hf Hf O O O O O O Hf Hf Hf O O O Hf Hf Hf O O O O O Hf O O O O Hf Hf O O Hf O Hf O O O Hf Hf O O O Hf Hf O O Hf O Hf Hf O Hf O Hf O O O O O O O O O O O O P O Pr O O O O O Pr O Pr O O O O O O Pr Pr Pr O P", "tags": "0001110101000000110010010001101100011110110111111000000001011011000101102221221221121121121221121121222211112222121212121211112221221111111122221111111111111111111111", "positions_angstrom": [[7.484, 8.54, 6.354], [7.099, 0.85, 6.343], [1.597, 6.34, 6.012], [5.561, 0.547, 12.306], [5.43, 4.443, 12.268], [8.642, 9.667, 12.156], [4.735, 9.194, 9.021], [2.6, 8.236, 14.135], [6.748, 2.186, 5.476], [0.173, 0.586, 11.237], [2.865, 2.581, 6.479], [6.34, 3.605, 7.587], [8.898, 7.745, 6.401], [1.711, 3.65, 6.042], [1.023, 4.974, 6.654], [5.766, 0.5, 7.243], [3.028, 5.409, 12.812], [8.059, 4.58, 12.026], [5.43, 6.338, 6.118], [4.28, 2.982, 5.839], [6.804, 2.507, 11.052], [6.027, 9.98, 8.493], [9.657, 0.68, 8.173], [10.202, 3.072, 11.578], [5.428, 6.012, 7.733], [2.886, 7.628, 7.969], [1.308, 4.886, 8.256], [3.806, 4.262, 12.054], [1.656, 6.512, 10.349], [9.919, 5.189, 6.462], [6.607, 0.257, 9.785], [10.245, 5.548, 12.919], [6.574, 5.019, 8.37], [10.076, 2.051, 8.967], [5.82, 3.424, 6.046], [1.875, 2.154, 10.331], [5.86, 1.2, 10.872], [3.345, 2.843, 12.688], [1.551, 7.898, 11.148], [6.456, 7.503, 5.688], [4.375, 1.57, 10.214], [9.94, 5.175, 10.24], [7.07, 8.876, 7.902], [1.874, 7.948, 12.697], [6.681, 4.1, 11.337], [6.489, 4.872, 9.938], [9.674, 4.613, 11.753], [4.092, 2.301, 15.964], [9.68, 9.825, 10.933], [3.097, 2.569, 8.079], [2.08, 8.963, 5.883], [1.762, 10.338, 6.713], [2.645, 7.499, 6.364], [8.332, 1.097, 7.363], [2.472, 10.2, 8.157], [7.482, 9.965, 5.543], [10.321, 6.966, 8.412], [2.576, 8.919, 10.406], [4.007, 6.961, 5.675], [0.582, 5.864, 9.34], [2.844, 1.65, 15.116], [2.395, 1.121, 5.958], [9.358, 10.054, 9.337], [3.612, 4.084, 10.386], [0.201, 0.15, 7.043], [9.241, 6.435, 7.291], [7.943, 5.784, 7.983], [0.279, 2.031, 10.483], [3.154, 8.936, 8.891], [10.499, 8.399, 11.069], [3.266, 2.666, 9.68], [5.884, 4.93, 5.39], [5.543, 4.161, 22.593], [5.545, 7.661, 22.587], [8.07, 0.668, 22.788], [9.059, 9.512, 17.403], [8.067, 7.666, 22.784], [4.286, 0.661, 24.171], [5.371, 0.427, 20.529], [9.536, 4.163, 24.182], [2.816, 7.658, 22.778], [3.899, 9.754, 20.005], [1.536, 5.887, 20.795], [0.296, 0.674, 22.589], [9.449, 8.243, 19.021], [5.008, 6.703, 18.815], [4.288, 4.159, 24.176], [7.892, 2.158, 19.023], [2.787, 2.71, 19.293], [5.576, 2.413, 24.55], [6.796, 9.531, 20.975], [0.292, 4.161, 22.6], [9.536, 7.664, 24.171], [2.51, 9.652, 18.58], [10.475, 4.34, 20.576], [3.137, 2.407, 24.605], [3.722, 4.484, 19.866], [6.549, 3.759, 18.678], [0.328, 9.416, 24.534], [3.921, 9.813, 17.246], [1.704, 9.412, 23.066], [0.294, 7.66, 22.589], [2.82, 0.664, 22.78], [3.137, 9.409, 24.592], [5.447, 1.431, 15.819], [0.18, 0.895, 20.428], [5.631, 4.006, 20.467], [3.671, 2.441, 17.544], [8.386, 5.919, 24.604], [9.54, 0.665, 24.174], [5.547, 0.671, 22.591], [1.7, 2.411, 23.079], [9.444, 5.986, 20.423], [5.576, 9.412, 24.538], [0.956, 9.502, 20.823], [6.952, 5.914, 23.076], [1.11, 0.635, 15.656], [8.068, 4.164, 22.796], [4.261, 2.156, 20.456], [3.138, 5.914, 24.602], [0.292, 7.588, 20.353], [6.955, 9.416, 23.074], [9.23, 0.501, 19.048], [6.664, 5.638, 20.967], [5.891, 10.285, 17.031], [9.38, 2.643, 20.41], [4.285, 7.658, 24.166], [1.7, 5.908, 23.078], [8.389, 9.415, 24.602], [3.144, 6.213, 19.018], [0.327, 5.916, 24.55], [6.952, 2.415, 23.081], [1.716, 0.949, 19.092], [7.923, 0.558, 16.641], [1.417, 2.581, 20.956], [0.754, 2.347, 16.803], [1.822, 7.77, 18.936], [7.122, 8.793, 17.74], [6.266, 0.844, 18.757], [0.696, 9.88, 17.158], [8.388, 2.414, 24.61], [5.576, 5.913, 24.543], [0.328, 2.411, 24.553], [2.817, 4.16, 22.793], [5.66, 8.043, 14.449], [0.179, 4.743, 16.364], [8.002, 0.418, 14.284], [9.123, 3.329, 17.779], [6.732, 7.694, 13.427], [5.47, 6.942, 15.468], [3.135, 5.452, 17.27], [2.117, 9.761, 14.423], [7.137, 7.584, 19.821], [9.058, 8.884, 15.352], [2.168, 4.925, 14.898], [0.896, 3.954, 18.688], [6.062, 9.39, 15.099], [4.241, 8.346, 13.776], [10.136, 0.983, 14.496], [4.314, 3.818, 15.422], [2.152, 7.153, 15.172], [9.123, 7.605, 13.503], [5.421, 5.167, 16.944], [3.309, 0.715, 12.756], [6.818, 2.331, 20.893], [0.066, 3.604, 17.336]]}, "structure_after_r2SCAN": {"cell_angstrom": [10.5, 10.5, 30.0], "elements": "Si Si O O O O O Si O O Si O O O Si O O O Si O O Si Si O O O O Si O O O O Si O Si O Si O Si O O O O O Si O Si Si Si O O Si Si O O O O O O Si O O O O O Si O Si Si O Si O O O O Hf O Hf Hf Hf O O O O O O Hf Hf Hf O O O Hf Hf Hf O O O O O Hf O O O O Hf Hf O O Hf O Hf O O O Hf Hf O O O Hf Hf O O Hf O Hf Hf O Hf O Hf O O O O O O O O O O O O P O Pr O O O O O Pr O Pr O O O O O O Pr Pr Pr O P", "tags": "0001110101000000110010010001101100011110110111111000000001011011000101102221221221121121121221121121222211112222121212121211112221221111111122221111111111111111111111", "positions_angstrom": [[7.484, 8.54, 6.354], [7.099, 0.85, 6.343], [1.597, 6.34, 6.012], [5.848, 0.59, 12.239], [5.462, 4.442, 12.284], [8.519, 9.481, 11.927], [4.735, 9.194, 9.021], [2.399, 8.124, 13.984], [6.748, 2.186, 5.476], [0.089, 0.503, 11.165], [2.865, 2.581, 6.479], [6.34, 3.605, 7.587], [8.898, 7.745, 6.401], [1.711, 3.65, 6.042], [1.023, 4.974, 6.654], [5.766, 0.5, 7.243], [2.939, 5.212, 12.713], [8.073, 4.635, 12.002], [5.43, 6.338, 6.118], [4.28, 2.982, 5.839], [6.829, 2.591, 10.899], [6.027, 9.98, 8.493], [9.657, 0.68, 8.173], [10.198, 3.004, 11.56], [5.428, 6.012, 7.733], [2.886, 7.628, 7.969], [1.308, 4.886, 8.256], [3.849, 4.122, 12.024], [1.675, 6.45, 10.313], [9.919, 5.189, 6.462], [6.68, 0.26, 9.741], [10.288, 5.416, 12.927], [6.574, 5.019, 8.37], [10.076, 2.051, 8.967], [5.82, 3.424, 6.046], [1.877, 2.096, 10.307], [5.927, 1.249, 10.774], [3.556, 2.635, 12.553], [1.489, 7.842, 11.071], [6.456, 7.503, 5.688], [4.434, 1.479, 10.126], [9.934, 5.15, 10.235], [7.07, 8.876, 7.902], [1.56, 7.753, 12.649], [6.685, 4.154, 11.301], [6.484, 4.981, 9.943], [9.698, 4.537, 11.727], [3.562, 2.21, 15.695], [9.636, 9.74, 10.801], [3.097, 2.569, 8.079], [2.08, 8.963, 5.883], [1.762, 10.338, 6.713], [2.645, 7.499, 6.364], [8.332, 1.097, 7.363], [2.472, 10.2, 8.157], [7.482, 9.965, 5.543], [10.321, 6.966, 8.412], [2.566, 8.864, 10.412], [4.007, 6.961, 5.675], [0.571, 5.842, 9.326], [2.246, 1.76, 14.825], [2.395, 1.121, 5.958], [9.319, 9.996, 9.231], [3.69, 3.995, 10.353], [0.201, 0.15, 7.043], [9.241, 6.435, 7.291], [7.943, 5.784, 7.983], [0.296, 1.96, 10.47], [3.154, 8.936, 8.891], [10.45, 8.322, 10.872], [3.287, 2.579, 9.683], [5.884, 4.93, 5.39], [4.88, 3.912, 22.159], [4.882, 7.412, 22.152], [7.408, 0.418, 22.353], [8.564, 9.302, 17.006], [7.405, 7.416, 22.35], [3.623, 0.412, 23.736], [4.779, 0.189, 20.091], [8.873, 3.914, 23.748], [2.153, 7.409, 22.343], [3.306, 9.519, 19.612], [0.913, 5.635, 20.38], [-0.367, 0.425, 22.154], [8.905, 8.015, 18.585], [4.492, 6.528, 18.477], [3.625, 3.91, 23.741], [7.319, 1.934, 18.55], [2.198, 2.496, 18.948], [4.913, 2.164, 24.116], [6.194, 9.287, 20.536], [-0.371, 3.912, 22.165], [8.874, 7.415, 23.737], [1.977, 9.408, 18.133], [9.829, 4.118, 20.145], [2.474, 2.158, 24.17], [3.141, 4.261, 19.544], [5.973, 3.56, 18.227], [-0.335, 9.166, 24.099], [3.441, 9.56, 16.849], [1.042, 9.162, 22.632], [-0.369, 7.411, 22.154], [2.157, 0.415, 22.345], [2.475, 9.16, 24.157], [4.725, 1.132, 15.28], [-0.393, 0.651, 19.992], [5.055, 3.758, 20.045], [3.179, 2.173, 17.26], [7.724, 5.67, 24.169], [8.877, 0.416, 23.739], [4.884, 0.422, 22.157], [1.038, 2.162, 22.644], [8.824, 5.784, 19.971], [4.913, 9.163, 24.103], [0.339, 9.255, 20.415], [6.29, 5.664, 22.641], [0.692, 0.485, 15.301], [7.405, 3.915, 22.362], [3.668, 1.916, 20.075], [2.475, 5.665, 24.167], [-0.266, 7.351, 19.92], [6.292, 9.166, 22.64], [8.667, 0.266, 18.616], [6.066, 5.393, 20.546], [5.403, 10.037, 16.63], [8.776, 2.413, 19.939], [3.622, 7.409, 23.731], [1.037, 5.659, 22.644], [7.726, 9.165, 24.168], [2.627, 6.0, 18.702], [-0.336, 5.667, 24.115], [6.289, 2.166, 22.646], [1.194, 0.692, 18.727], [7.391, 0.376, 16.27], [0.781, 2.356, 20.534], [0.141, 2.028, 16.555], [1.292, 7.536, 18.546], [6.595, 8.567, 17.324], [5.675, 0.637, 18.311], [0.209, 9.656, 16.754], [7.726, 2.164, 24.175], [4.913, 5.663, 24.108], [-0.335, 2.162, 24.118], [2.154, 3.911, 22.359], [5.412, 7.872, 14.01], [-0.295, 4.422, 15.906], [7.652, 0.188, 13.897], [8.537, 3.166, 17.333], [6.458, 7.597, 12.955], [5.322, 6.791, 15.051], [2.635, 5.191, 16.992], [1.989, 9.674, 14.239], [6.646, 7.346, 19.446], [8.616, 8.651, 14.981], [1.762, 4.876, 14.648], [0.304, 3.758, 18.29], [5.692, 9.268, 14.642], [3.978, 8.165, 13.382], [9.799, 0.786, 14.097], [3.937, 3.699, 15.226], [2.102, 7.082, 15.108], [8.825, 7.407, 13.119], [4.988, 5.139, 16.628], [3.675, 0.553, 13.124], [6.226, 2.086, 20.446], [-0.489, 3.356, 16.942]]}, "notes_on_the_results": {"known_limit": "Where our DFT code holds a lanthanide's 4f shell in the core, it uses pslibrary's PAW files with an added f projector. That projector was set by agreement with VASP, so a repeat in VASP isn't wholly independent. "}, "run_times": ["melt and quench of 2 cells with the learned potential PET-MAD, 64 runs (166 atoms): 2,110 to 5,185 s each on 4 vCPUs (AMD EPYC, Intel Xeon).", "r²SCAN relaxation in our DFT code, 127 runs (166 atoms): 153 to 1,042 s each on 16 vCPUs (AMD EPYC, Intel Xeon).", "HSE06 single point in our DFT code, 4 runs (166 atoms): 473 to 722 s each on 16 vCPUs (AMD EPYC)."]}